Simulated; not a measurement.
{"formula": "CsScP2Se7", "space_group": "C2", "property": "orbital make-up of the electronic states", "method": {"name": "r²SCAN+rVV10, with Löwdin's projections of the states", "program": "our DFT code", "known_error": "In our tests on 61 crystals, our DFT code and VASP agreed within 0.05 eV on a centre and 1 point on a share nine times in ten, but another choice of orbitals often changes a share by 10 to 60% of itself, and typically moves a centre by 0.1 eV, or by 0.3 for an early metal's d and 0.7 for a metal's p."}, "notes": ["Our DFT code projects the states on free atoms' orbitals, made orthogonal by Löwdin's method, and our own script averages over energy, so counts and shares are approximate.", "A shell's centre is the mean energy of the middle 80% of its filled states, over all its element's atoms, and its marks are the means around their 10% and 90% points. Its count includes its share of the bonds, so a formally empty shell has one too.", "Energies are from the valence-band top, and states are counted down to −17 eV. A shell may have gaps between its marks, so its centre is a mean and needn't be a level. Weight in a distant band can pull a mark far out, and the centre too.", "The shares of the highest filled and the lowest empty state are means over any states that are degenerate with them. Those within 0.3 eV can differ, since a flatter band nearby can outweigh that state.", "The rest of the states lies in shells that aren't named, such as most elements' outer s, or in no orbital, as between the atoms. Most metals' empty p shells aren't projected on, so their neighbours' counts and shares take in part of that weight.", "The empty d shell of Cs isn't projected on, so the other atoms' shares take in part of that weight.", "The d shell of Sc is wide enough to take in part of the neighbours' states, so its weight in the filled states can be too high.", "These states are calculated without spin–orbit coupling, which would split Cs 5p and Se 4p.", "The remaining notes are on the crystal's structure and ground state.", "The gap in r²SCAN+rVV10 is typically 20 to 30% too narrow, by our tests."], "values": {"filled_shells": {"Cs 5p": {"electrons_per_atom": 6.0, "centre_eV": -7.63, "lower_mark_eV": -7.8, "upper_mark_eV": -7.5}, "Sc 3d": {"electrons_per_atom": 1.6, "centre_eV": -1.89, "lower_mark_eV": null, "upper_mark_eV": -0.5}, "P 3p": {"electrons_per_atom": 2.9, "centre_eV": null, "lower_mark_eV": null, "upper_mark_eV": -3.6}, "Se 4p": {"electrons_per_atom": 4.5, "centre_eV": -1.99, "lower_mark_eV": -5.5, "upper_mark_eV": -0.3}}, "shares_within_0.3_eV_of_the_valence_band_top_percent": {"Se 4p": 94, "Sc 3d": 2, "P 3p": 1, "the rest": 3}, "shares_within_0.3_eV_of_the_conduction_band_bottom_percent": {"Se 4p": 38, "Sc 3d": 33, "P 3p": 2, "the rest": 27}, "shares_of_the_highest_filled_state_percent": {"Se 4p": 97, "Sc 3d": 2, "the rest": 1}, "shares_of_the_lowest_empty_state_percent": {"Se 4p": 36, "Sc 3d": 31, "P 3p": 2, "the rest": 31}}, "structure": {"cell": {"a": 9.202, "b": 10.264, "c": 6.902, "beta": 99.05}, "sites": [["Cs", "2a", 0, 0, 0], ["Sc", "2b", 0, 0.6018, 0.5], ["P", "4c", 0.1956, 0.2467, 0.5875], ["Se", "2b", 0, 0.1067, 0.5], ["Se", "4c", 0.1271, 0.413, 0.7475], ["Se", "4c", 0.1576, 0.6269, 0.2046], ["Se", "4c", 0.2021, 0.7767, 0.6728]], "relaxed_in": "r²SCAN+rVV10", "starting_structure": "a calculated one from the Open Quantum Materials Database"}, "ground_state": {"method": "r²SCAN+rVV10", "program": "our DFT code", "energy_above_hull_meV_per_atom": 0, "magnetic_order": "none"}, "notes_on_the_results": {"notes": ["Part of P 3p lies far down, among the s bands, which pull its lower mark down to −12.8 eV, and can pull its centre too, which comes out at −6.40 eV, so neither is given as a value.", "Part of Sc 3d lies far down, among the s bands, which pull its lower mark down to −8.4 eV, so that isn't given as a value.", "The highest energy at which Cs 5p holds most of the states is −7.49 eV, and the next band begins 2.10 eV above that."]}, "run_times": {"this_property": ["Our DFT code, r²SCAN+rVV10 single point with density of states (11 atoms, 4×4×4 k-mesh, 8×8×8 k-mesh for the density of states): 60 s on 16 vCPUs (Intel Xeon)."]}}